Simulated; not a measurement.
{"formula": "ScTaRu2", "space_group": "P4/mmm", "property": "Bader charges", "method": {"name": "r²SCAN, with Bader's analysis of the density", "program": "our DFT code", "known_error": "In our tests on over 100 crystals, our DFT code's and VASP's mean charges of an element differed by 0.01 e in the median, and by about 0.3 e at most, in perchlorates, where our DFT code's match a calculation with all the electrons."}, "notes": ["A Bader charge is not an oxidation state: in a salt it's usually smaller, and in an alloy it also counts how the atoms share the space.", "Our own script averages the atoms' charges, and gives any maximum of the density on a bond between two like atoms of a non-metal or metalloid to those atoms.", "Electrons between the atoms, as in an electride, count as an atom's unless the density has a maximum there.", "The values leave out spin–orbit coupling."], "structure": {"cell": {"a": 4.482, "c": 3.158}, "sites": [["Sc", "1a", 0, 0, 0], ["Ta", "1c", 0.5, 0.5, 0], ["Ru", "2e", 0, 0.5, 0.5]], "relaxed_in": "r²SCAN", "starting_structure": "a calculated one from the Open Quantum Materials Database"}, "values": {"mean_charges_e": {"Sc": 1.54, "Ta": 1.15, "Ru": -1.35}, "mean_basin_volumes_Å3": {"Sc": 9.3, "Ta": 14.2, "Ru": 20.0}}, "ground_state": {"method": "r²SCAN", "program": "our DFT code", "energy_above_hull_meV_per_atom": 20, "magnetic_order": "none"}, "notes_on_the_results": {"notes": ["The remaining notes are on the crystal's structure and ground state.", "The crystal lies 20 meV per atom above another structure of this formula, one from the Materials Project in space group Fm-3m."]}, "run_times": {"this_property": ["Our DFT code, r²SCAN single point with Bader charges (4 atoms, 3,328 k-points): 32 s on 4 vCPUs (Intel Xeon)."]}}